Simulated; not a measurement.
{"formula": "C24H22CuN4O8", "space_group": "P-1", "property": "relaxed structure and formation energy", "method": {"name": "r²SCAN+rVV10", "program": "dft", "known_error": "On molecular and organic crystals with hydrogen in our tests, none with a Hubbard U, it put 14 formation energies 0.1 eV per atom below their measured enthalpies, and made volumes 5% too small, on average. Its competing phases and elements may have used any of our builds. Put on one zero, their energies agreed within 0.13 meV per atom in nine of ten, but about one magnetic run in fifty ended in another state."}, "notes": ["The hull is built from a list of measured and predicted phases of these elements, in the same method. Most of those were relaxed by a learned potential and then loosely by DFT, which in a few left the potential's cell as it was.", "In our tests the cohesive energies of 22 transition metals missed by 0.4 eV per atom on average, and a compound carries its elements' errors in proportion.", "The formation energy leaves out zero-point energy, which matters with so much hydrogen, and in our tests those of compounds rich in N–H bonds lay 0.06 to 0.19 eV per atom below their measured enthalpies.", "The cohesive energy is relative to free atoms, and not to free molecules.", "An organic compound can lie far above the hull and still keep, since its bonds change only over high barriers.", "The groups are judged by their atoms' distances, and leave out bonds to metals.", "A label such as N1 counts that element's sites, in the structure's order.", "The formation energy is relative to N₂ molecules, H₂ molecules, fcc Cu, graphite and O₂ molecules.", "Our list of phases has no other structure of this formula, so none was compared.", "r²SCAN binds monovalent Cu in oxides too weakly against divalent Cu and the metal, by about 0.1 eV for each Cu atom in our test against measurement. So it makes Cu₂O unstable against CuO and Cu, though the real one is stable.", "Without a U, the gap in r²SCAN+rVV10 of a compound with moments on an open d shell can be several times too narrow.", "r²SCAN+rVV10 can choose the wrong magnetic order, or give one to a crystal that really has none."], "caution": "Some of these results are doubtful; see the notes after them.", "structure": {"cell": {"a": 7.198, "b": 8.552, "c": 9.65, "alpha": 96.21, "beta": 93.51, "gamma": 107.32}, "sites": [["N", "2i", 0.2642, 0.1012, 0.9519], ["N", "2i", 0.4583, 0.8852, 0.1338], ["H", "2i", 0.1249, 0.6736, 0.9495], ["H", "2i", 0.1306, 0.4305, 0.2927], ["H", "2i", 0.1614, 0.5897, 0.1044], ["H", "2i", 0.1734, 0.828, 0.3621], ["H", "2i", 0.2309, 0.5115, 0.9446], ["H", "2i", 0.2652, 0.0827, 0.5381], ["H", "2i", 0.2872, 0.9111, 0.7953], ["H", "2i", 0.3667, 0.3001, 0.7442], ["H", "2i", 0.3624, 0.586, 0.7204], ["H", "2i", 0.3683, 0.3296, 0.0915], ["H", "2i", 0.3567, 0.9212, 0.1881], ["Cu", "1a", 0, 0, 0], ["C", "2i", 0.1327, 0.1187, 0.2745], ["C", "2i", 0.1912, 0.2438, 0.4021], ["C", "2i", 0.1845, 0.403, 0.3913], ["C", "2i", 0.2243, 0.6232, 0.0076], ["C", "2i", 0.2579, 0.2063, 0.5296], ["C", "2i", 0.2478, 0.5262, 0.5054], ["C", "2i", 0.2477, 0.6975, 0.4932], ["C", "2i", 0.3165, 0.3287, 0.6447], ["C", "2i", 0.3136, 0.4883, 0.6326], ["C", "2i", 0.3531, 0.0257, 0.8629], ["C", "2i", 0.4035, 0.2449, 0.0143], ["C", "2i", 0.4216, 0.7452, 0.0384], ["O", "2i", 0.0543, 0.1613, 0.1686], ["O", "2i", 0.1643, 0.9819, 0.2721], ["O", "2i", 0.174, 0.7129, 0.3677], ["O", "2i", 0.3088, 0.812, 0.5877]], "relaxed_in": "r²SCAN+rVV10", "before_relaxation": {"source": "a measured one from the Crystallography Open Database", "space_group": "P-1", "cell": {"a": 7.319, "b": 8.585, "c": 10.103, "alpha": 96.49, "beta": 98.76, "gamma": 107.62}, "sites": [["N", "2i", 0.2559, 0.0931, 0.9482], ["N", "2i", 0.4892, 0.8966, 0.1415], ["H", "2i", 0.1424, 0.6782, 0.9747], ["H", "2i", 0.1757, 0.4383, 0.3016], ["H", "2i", 0.1988, 0.602, 0.1025], ["H", "2i", 0.203, 0.816, 0.359], ["H", "2i", 0.2311, 0.5337, 0.9605], ["H", "2i", 0.2505, 0.1031, 0.532], ["H", "2i", 0.2568, 0.9152, 0.8025], ["H", "2i", 0.3133, 0.2988, 0.7247], ["H", "2i", 0.3203, 0.5655, 0.7067], ["H", "2i", 0.3983, 0.3174, 0.0749], ["H", "2i", 0.419, 0.929, 0.184], ["Cu", "1a", 0, 0, 0], ["C", "2i", 0.1594, 0.1268, 0.2694], ["C", "2i", 0.2056, 0.2509, 0.397], ["C", "2i", 0.2061, 0.4108, 0.3868], ["C", "2i", 0.2338, 0.6312, 0.0187], ["C", "2i", 0.2485, 0.2095, 0.5241], ["C", "2i", 0.2513, 0.5302, 0.502], ["C", "2i", 0.2564, 0.7032, 0.4921], ["C", "2i", 0.2883, 0.3274, 0.6393], ["C", "2i", 0.2913, 0.4868, 0.6287], ["C", "2i", 0.3264, 0.0163, 0.8583], ["C", "2i", 0.406, 0.2376, 0.0076], ["C", "2i", 0.4338, 0.7544, 0.0469], ["O", "2i", 0.0843, 0.1685, 0.1624], ["O", "2i", 0.1925, 0.9931, 0.27], ["O", "2i", 0.2098, 0.724, 0.3655], ["O", "2i", 0.2989, 0.812, 0.588]]}}, "values": {"formation_energy_eV_per_atom": -0.325, "energy_above_hull_meV_per_atom": 179, "cohesive_energy_eV_per_atom": 5.11, "band_gap_eV": 1.93, "gap_is_direct": false, "least_direct_gap_eV": 2.31, "density_g_per_cm3": 1.65, "volume_Å3_per_atom": 9.51, "magnetic_order": "ferromagnetic", "kind_of_order_is_decided_in_this_method": false, "net_moment_μB_per_formula_unit": 1.0, "covalent_groups_of_non_metals_per_formula_unit": {"C4H6N2": 2, "C8H5O4": 2}, "dimensions_of_bonding": 0, "is_polar": false, "nearest_neighbours_Å": {"H–O": 0.99, "N–H": 1.02, "H–C": 1.08, "C–O": 1.22, "N–C": 1.33, "C–C": 1.37, "N–Cu": 1.95}, "neighbours": {"N1": "2 C at 1.33 and 1.38 Å (107° apart) and 1 Cu at 1.95 Å", "N2": "1 H at 1.02 Å and 2 C at 1.34 and 1.38 Å (C–N–C 109°)", "H1, H2, H3, H5, H6, H7, H8, H9 and H10": "1 C at 1.08 to 1.10 Å", "H4": "1 O at 0.99 Å, facing 1 O at 1.67 Å (O–H···O 152°)", "H11": "1 N at 1.02 Å, facing 1 O at 1.82 Å (N–H···O 176°)", "Cu": "2 N at 1.95 Å and 2 O at 1.95 Å [CuN₂O₂ square]", "C1 and C7": "2 O at 1.22 to 1.33 Å (123° apart) and 1 C at 1.48 to 1.49 Å", "C2 and C6": "3 C at 1.39 to 1.49 Å", "C3, C5, C8 and C9": "1 H at 1.08 to 1.09 Å and 2 C at 1.39 to 1.40 Å (C–C–C 120 to 121°)", "C4": "3 H (2 at 1.09 and 1 at 1.10 Å) and 1 C at 1.48 Å", "C10": "1 H at 1.08 Å and 2 N at 1.33 and 1.34 Å (N–C–N 110°)", "C11": "1 H at 1.08 Å, 1 C at 1.37 Å and 1 N at 1.38 Å (C–C–N 109°)", "C12": "2 C at 1.37 and 1.48 Å and 1 N at 1.38 Å", "O1": "1 C at 1.28 Å and 1 Cu at 1.95 Å (C–O–Cu 114°)", "O2 and O4": "1 C at 1.22 to 1.25 Å", "O3": "1 H at 0.99 Å and 1 C at 1.33 Å"}, "lowest_mixture_of_other_formulas": [{"formula": "(NH4)2CO3·H2O", "space_group": "Pnma", "share_of_atoms": 0.432, "formation_energy_eV_per_atom": -0.855, "structure_is_from": "OQMD"}, {"formula": "C", "share_of_atoms": 0.381}, {"formula": "NH3·H2O", "space_group": "Pbca", "share_of_atoms": 0.119, "formation_energy_eV_per_atom": -0.675}, {"formula": "H2O", "space_group": "R-3", "share_of_atoms": 0.051, "formation_energy_eV_per_atom": -1.067, "structure_is_from": "the Materials Project"}, {"formula": "Cu", "share_of_atoms": 0.017}], "energy_above_that_mixture_meV_per_atom": 179}, "measured": ["The calculation began from the structure of COD 2017442 (Wang and Wei, Acta Crystallographica C, 2009, doi:10.1107/S0108270109048203)."], "notes_on_the_results": {"notes": ["DFT reaches this structure both by itself and after a learned potential has taken the relaxation's first steps. No distortion of lower symmetry was looked for, except any that an order of spins or orbitals brings, so the crystal may be unstable against one.", "The strongest bonds, judged by their lengths, form separate CuC₂₄O₈N₄H₂₂ groups, and the shortest contact between those is H–O at 1.67 Å. Between atoms other than H it is O–O at 2.59 Å.", "The magnetic order is undecided, since the lowest states are too close to rank with confidence. The spins lie 7.2 Å or more apart and hardly couple, so they would be paramagnetic at all but the lowest temperatures.", "The band gap runs from the top of the valence bands at the zone-boundary point k = (0.5, −0.5, 0) in the majority spin to the bottom of the conduction bands at Γ in the other. The least direct gap within one spin lies at the zone-boundary point k = (0, 0, 0.5). Here k is in the reciprocal axes of the conventional cell."]}, "run_times": {"relaxation_and_ground_state": ["The learned potential PET-MAD, first guess at the structure, which DFT may not use (59 atoms): 35 s on 4 vCPUs (AMD EPYC).", "r²SCAN+rVV10 single point, 25 runs: from 8 s (59 atoms, 12 k-points, spin-polarised, light settings) to 54 s (118 atoms, 24 k-points, spin-polarised, light settings) on 16 vCPUs, summing to 9.5 min.", "r²SCAN+rVV10 relaxation, 9 runs (spin-polarised): from 36 s (59 atoms, 24 k-points, 2 steps) to 2.8 min (118 atoms, 12 k-points, 23 steps) on 16 vCPUs (Intel Xeon), summing to 13 min.", "r²SCAN+rVV10 single point with band energies, 2 runs (59 atoms, 72 k-points, spin-polarised): 35 s (bands at 45 k-points) and 2.0 min (bands at 79 k-points) on 16 vCPUs.", "Together these used 6.7 vCPU-hours."]}}